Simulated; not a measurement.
{"formula": "MgV2O2F6", "space_group": "C2", "property": "electric field gradients and quadrupole couplings", "method": {"name": "r²SCAN+U (U = 1 eV on V)", "program": "dft", "known_error": "In our tests on 74 crystals, none a known magnet or with a U, 83 quadrupole couplings lay typically 10% from the measured ones, but small ones can be far off, and in four salts with nearly degenerate d orbitals Fe's Mössbauer splittings were mostly 1.6 to 3 times too large."}, "notes": ["The gradients are for atoms at rest. Vzz is the tensor's principal value of largest size. A coupling is the size of eQVzz/h, for the isotope's tabulated quadrupole moment Q (Stone, IAEA, INDC(NDS)-0833, 2021). A site's number counts its element's sites in the structure's order.", "The gradients are those of the magnetic state, whose order, uneven filling of the orbitals or slight distortion can give a site a gradient or an asymmetry that the structure's symmetry forbids. Where it makes a site's atoms differ, the largest is given. An NQR line leaves out the hyperfine field of that order, which would split it.", "The remaining notes are on the crystal's structure and ground state.", "In our tests on five chlorides and bromides, the gap in r²SCAN with a U was up to 1.5 eV too narrow. We have tested no fluoride, whose gap may be several eV too narrow.", "r²SCAN+U can choose the wrong magnetic order, or give one to a crystal that really has none.", "A U can give moments to a compound with one d electron that really has none, as it does the metal SrVO₃, and VO₂, whose ions really pair."], "caution": "Some of these results are doubtful; see the notes after them.", "values": {"sites": {"Mg": {"Vzz_1e21_V_per_m2": 2.74, "asymmetry": 0.61, "isotope": "25Mg", "quadrupole_coupling_size_MHz": 13.2, "highest_NQR_line_MHz": 3.73}, "V": {"Vzz_1e21_V_per_m2": 2.16, "asymmetry": 0.87, "Vzz_axis": "towards a neighbouring O", "isotope": "51V", "quadrupole_coupling_size_MHz": 2.72, "highest_NQR_line_MHz": 0.535}, "O": {"Vzz_1e21_V_per_m2": -1.05, "asymmetry": 0.96, "isotope": "17O", "quadrupole_coupling_size_MHz": 0.65, "highest_NQR_line_MHz": 0.173}, "F1": {"Vzz_1e21_V_per_m2": 8.87, "asymmetry": 0.5}, "F2": {"Vzz_1e21_V_per_m2": 9.12, "asymmetry": 0.51}, "F3": {"Vzz_1e21_V_per_m2": 9.55, "asymmetry": 0.29}}}, "structure": {"cell": {"a": 13.63, "b": 4.707, "c": 4.58, "beta": 108.3}, "sites": [["Mg", "2a", 0, 0, 0], ["V", "4c", 0.1963, 0.0792, 0.6752], ["O", "4c", 0.205, 0.3414, 0.4476], ["F", "4c", 0.0895, 0.2065, 0.8344], ["F", "4c", 0.0888, 0.8666, 0.3802], ["F", "4c", 0.2023, 0.745, 0.9653]], "relaxed_in": "r²SCAN+U (U = 1 eV on V)", "starting_structure": "a calculated one from the Materials Project"}, "ground_state": {"method": "r²SCAN+U", "program": "dft", "energy_above_hull_meV_per_atom": 88, "magnetic_order": "ferromagnetic", "kind_of_order_is_decided_in_this_method": false}, "notes_on_the_results": {"notes": ["By Löwdin's projections, V's d orbitals hold 3.08 electrons, and dxy + dx²−y² − (dxz + dyz)/2 − dz² is +0.33, with z along the axis of Vzz. These counts move charge from anions to cations, so they compare only between sites with like neighbours, and to about 0.03 electron. A positive imbalance makes Vzz more positive, but uneven p orbitals, which aren't counted, often outweigh it.", "Where the asymmetry is near 1, Vzz's sign and axis say little.", "The remaining notes are on the crystal's structure and ground state.", "Another structure of this formula, one from the Materials Project in space group P1, lies 25 meV per atom below the crystal.", "The magnetic order is undecided, since the lowest states are too close to rank with confidence.", "The electrons with a U may settle in several states, and this is the lowest that a search found in this cell."]}, "run_times": {"this_property": ["r²SCAN+U single point with electric field gradients (11 atoms, 256 k-points, spin-polarised): 28 s on 16 vCPUs (Intel Xeon).", "r²SCAN+U single point (11 atoms, 256 k-points, spin-polarised): 34 s on 16 vCPUs (Intel Xeon).", "Together these used 17 vCPU-minutes."]}}